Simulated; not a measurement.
{"formula": "LaFeRhGe2", "space_group": "I-4m2", "property": "magnetic ordering temperature, exchange couplings and magnons", "method": {"name": "r²SCAN linear response, with a classical Monte Carlo", "program": "The DFT code and UppASD 6.0.2"}, "notes": ["The spins are turned slightly, with all the electrons free to relax, and the energy is mapped on E = −Σ J e·e over pairs of unit vectors, so a positive J favours parallel spins.", "The model leaves out anisotropy, which can hold a collinear order against a small gain.", "The Curie–Weiss temperature is much rougher than an ordering temperature, and can have the wrong sign where couplings compete.", "A coupling's neighbours are the number of such pairs that an atom of its first site has, on average.", "The remaining notes are on the crystal's structure and ground state.", "r²SCAN puts the magnetic metals Cr, Fe and Co too low in energy beside many of their compounds, so one that has been made can seem unstable, most of all where that element is among its competing phases.", "r²SCAN can give a metal moments that are too large, or that the real one lacks, and can choose the wrong order."], "caution": "Some of these results are doubtful; see the notes after them.", "values": {"neel_temperature_K": null, "mean_field_temperature_K": null, "curie_weiss_temperature_K": -436, "model_keeps_the_order": false, "magnon_bandwidth_meV": null, "mean_spins_with_what_they_induce_μB": {"Fe": 3.17}, "chief_couplings": [{"pair": "Fe–Fe", "distance_Å": 4.19, "neighbours": 4, "spins": "opposed", "J_meV": -26.0}, {"pair": "Fe–Fe", "distance_Å": 5.92, "neighbours": 2, "spins": "parallel", "J_meV": -4.2}, {"pair": "Fe–Fe", "distance_Å": 5.92, "neighbours": 2, "spins": "parallel", "J_meV": 3.7}, {"pair": "Fe–Fe", "distance_Å": 6.07, "neighbours": 4, "spins": "parallel", "J_meV": -2.4}, {"pair": "Fe–Fe", "distance_Å": 6.07, "neighbours": 4, "spins": "opposed", "J_meV": -1.3}, {"pair": "Fe–Fe", "distance_Å": 8.48, "neighbours": 8, "spins": "parallel", "J_meV": 0.9}, {"pair": "Fe–Fe", "distance_Å": 8.48, "neighbours": 8, "spins": "opposed", "J_meV": 0.2}, {"pair": "Fe–Fe", "distance_Å": 9.36, "neighbours": 4, "spins": "opposed", "J_meV": -1.3}, {"pair": "Fe–Fe", "distance_Å": 9.36, "neighbours": 4, "spins": "opposed", "J_meV": -0.4}, {"pair": "Fe–Fe", "distance_Å": 11.92, "neighbours": 8, "spins": "opposed", "J_meV": 1.0}, {"pair": "Fe–Fe", "distance_Å": 11.92, "neighbours": 8, "spins": "parallel", "J_meV": 0.6}]}, "structure": {"cell": {"a": 4.187, "c": 10.605}, "sites": [["La", "2a", 0, 0, 0], ["Fe", "2c", 0, 0.5, 0.25], ["Rh", "2d", 0, 0.5, 0.75], ["Ge", "4e", 0, 0, 0.3732]], "relaxed_in": "r²SCAN", "starting_structure": "a calculated one, made by putting other elements into a structure from the Materials Project or the Crystallography Open Database and relaxing it with the learned potential PET-OMat"}, "ground_state": {"method": "r²SCAN", "program": "dft", "energy_above_hull_meV_per_atom": 60, "magnetic_order": "antiferromagnetic"}, "repeats": [{"of": "the spins' linear response", "report": ["It gave no result. No other code that we have gives this response for a metal."]}], "notes_on_the_results": {"notes": ["In this calculation it is a metal.", "All of one atom's couplings add up to: Fe +104 meV. In such a sum each counts as positive where it favours this order. The model fades them out between 12 and 24 Å, and each sum is of the faded ones, though the chief couplings are given whole. Pairs that the crystal's symmetry relates have different couplings in this order, which no Heisenberg model on a rigid lattice would give. One cause may be that the order strains the cell, so that the pairs' lengths differ from those listed by up to 0.02 Å. The couplings are therefore averaged, and then add up to: Fe +110 meV. In the model, parallel spins lie 112 meV per spin above this order, with the structure held.", "In the model this order is stable against every small turn, so no spiral, canting or other order lies lower. That is for the averaged couplings. With those that were calculated, a small turn lowers this order's energy markedly, so a canted state or another order may lie lower.", "In a classical Monte Carlo (UppASD) it orders at 238 K, against 426 K in mean field.", "Magnons, by UppASD's linear spin-wave theory without anisotropy: their band is 85 meV wide, and long waves travel at 35 km/s in the fastest direction. The long waves' speed in the slowest direction couldn't be settled. The higher magnons would be broadened by the electrons' spin flips.", "Since the couplings that were calculated leave this order far from stable, neither its ordering temperatures nor its magnons count as values.", "The response is on a k-mesh of 675 points, with a smearing of 0.1 eV.", "A metal's distant couplings converge slowly. In our test on 142 metals of up to 16 atoms, by the force theorem, a k-mesh 1.5 times as fine, with the couplings faded out by 36 Å, changed the mean-field temperature by a median 1%. It changed those stiffnesses and magnon speeds that we would give as values by a median 3%, and one in ten by over 14%, and it reversed the order's stability against small turns in 9 of the metals.", "The remaining notes are on the crystal's structure and ground state.", "In its magnetic order, a distortion strains the crystal by up to 0.3%, which is averaged out in the structure that is given."]}, "run_times": {"this_property": ["r²SCAN single point (10 atoms, 96 k-points, spin-polarised, light settings): 16 s on 4 vCPUs (AMD EPYC).", "r²SCAN single point with exchange couplings (10 atoms, 675 k-points, spin-polarised): 18 min on 16 vCPUs (Intel Xeon).", "UppASD, classical Heisenberg Monte Carlo temperature scan with the model's ground state and spin waves (2 spins and 624 couplings per cell, supercells of some thousands of spins): 4.5 min on 2 vCPUs (AMD EPYC).", "Together these used 5.0 vCPU-hours."]}}